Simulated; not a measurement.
{"subject": "A step of wet etching: the Si–C bond of SiF₃–C(SiH₃)₃, attacked in water by HF₂⁻, with 3 further water molecules", "context": "The cluster is a free molecule that stands for one site of SiC or SiCO, with no lattice to hold it. The etchant is met in buffered and dilute HF. Clusters and etchants are crossed systematically, so this needn't be a workable etch, and one step's rate isn't a film's etch rate.", "cluster_smiles": "F[Si:1](F)(F)[C:2]([SiH3])([SiH3])[SiH3]", "etchant_smiles": "[F-:3].F", "numbered_atoms": "1 is the centre, 2 leaves it, and 3 or an atom like it attacks. Protons on N, O, S and halogens are free to move, so the names are of the starting forms.", "total_charge": -1, "method": {"search": "A learned potential (OrbMol-v2), with a correction for the solvent that we fitted to DFT, searched at random for the complexes, intermediates and saddles, with protons passing directly or by way of the other molecules. It kept only paths on which the named etchant breaks the named bond, though a water may bind the centre too, and which leave the cluster's other bonds whole. So an attack by another of the molecules, on another bond or on a capping group may be faster. Most of that search ran on a quicker network that we taught to copy the potential, which then refined the lowest. All structures are closed shells, so no path by way of radicals, or of the solid's own electrons and holes, was searched.", "structures_and_vibrations": "B3LYP-D4 in PySCF, in a C-PCM continuum of water with SMD's radii (but at least 2 Å for metals), then converged the lowest candidates, followed each saddle downhill to both its ends by relaxations in short steps, and gave the vibrations, by differences of its forces. Its basis is def2-SVP on H to F, and def2-TZVP on heavier atoms without the main groups' f functions, with diffuse functions on N, chalcogens and halogens. Every structure, vibration and energy here is from DFT or beyond. ", "energies": "Final energies are single points by PySCF, in the def2-TZVPD basis with density fitting, in SMD's continuum of water at 25 °C, with SMD18's radii for Br and I and at least 2 Å for each metal. Elements past Kr have def2's scalar-relativistic core potentials, and there is no other relativity, no spin–orbit coupling and no counterpoise correction. The second continuum is C-PCM, with 1.2 times the van der Waals radii (1.32 Å for H, and at least 2.4 Å for metals) and no surface tensions. The values in a vacuum are on the same structures. There most ions with two or more negative charges don't bind their last electrons, which only the basis holds in. CCSD(T) is a composite estimate of its basis limit in a vacuum, with ωB97M-V's solvation energy added: Hartree–Fock in quadruple zeta, MP2's correlation extrapolated from triple and quadruple zeta (both by PySCF), and Psi4's DLPNO-CCSD(T) less its local MP2 in triple zeta, with its normal cut-offs, but for a tight one on pairs and looser ones on triples. The bases are jun-cc-pV(n+d)Z for H, B to F and Al to Cl, cc-pwCVnZ for the d block, and aug-cc-pwCVnZ less its highest diffuse shell for the heavier p block, with core potentials from Cu on. The d block's outer cores and the heavier p block's d shells are correlated, and other cores are frozen. On 14 small reactions of ours, the local approximation was 0.014 eV (0.6% of their mean size) from canonical CCSD(T) on average, and at most 0.04 eV (3%), and bound every complex a little too weakly.", "charges_and_bond_orders": "Charges, Wiberg's bond orders (both in intrinsic atomic orbitals) and frontier levels are ωB97M-V's in SMD. Atoms are numbered by their lines in that point's own structure, and angles are in degrees.", "free_energies": "A free energy adds to each method's energy the zero-point and thermal terms of a rigid rotor and harmonic oscillator, with Grimme's free-rotor entropy for soft modes, at 1 mol/L. Each state is the lowest arrangement that was found for it, with no symmetry number or entropy of conformers, so values are for one bond. Changes of conformer and of hydrogen bonds, the moves of protons away from an intermediate's centre or within the reactants' and products' complexes, and a metal's uptake of water are all taken to be fast.", "barriers_and_rates": "The barrier is the largest rise in free energy along the path, from the separate reactants, their complex, or any intermediate that is reached before that rise's top. B3LYP-D4, with estimated thermal terms, judges which minima off the path are so reached. But where such a minimum seemed deep enough to raise the barrier, and its way in lay within about 30 kJ/mol of that top, ωB97M-V at 25 °C settles it for all methods. Every method's barrier is along the path that is lowest by ωB97M-V, which needn't be its own lowest. Rates are Eyring's, with no tunnelling or recrossing. The continuum is that of pure water at 25 °C at every temperature, which is a rough stand-in for a hot or concentrated bath, and its own entropy is counted in the energy. Bringing molecules together costs a gas's entropy here, so a barrier from the separate reactants probably grows too fast with temperature, by roughly 15 kJ/mol in 100 K, and these rates give no reliable activation energy."}, "known_errors": "These calculations missed their check against measurements, in every method. On 31 measured rates of molecules in water, ωB97M-V's barriers are 13 kJ/mol (17%) off on average, which is over a hundredfold in rate. It orders 49 of 53 clearly different pairs of molecules' rates rightly, but its differences are about as far off as the measured ones are large. Against 19 etch rates of Si, Ge and their compounds, each taken as one site's barrier, it's 27 kJ/mol (30%) off, and orders only 16 of 21 clear pairs rightly, so it doesn't predict selectivities. Its 22 activation energies are 30 kJ/mol (51%) too low on average. No molecule tested an oxidation, fluoride's attack on Si, or any bond of Si or Ge but Si–O, and nothing tested HfO₂, ZrO₂, a low-k film or any III–V compound but AlN. In our own tests, three new searches in place of the one, with an earlier and less thorough way of following them up, moved 102 barriers by 4 kJ/mol (6%) on average, 13 of them by over 10, and by at most 26. Converging and vibrating the structures again in a triple-zeta basis on every atom moved 21 smaller cases' barriers by 1.2 kJ/mol (1.4%) on average, and by at most 4. The forces leave out the grid's response. Adding it, on a finer grid, moved 34 structures' free energies by 0.3 kJ/mol on average (0.4% of a typical barrier), and by at most 3.", "separate_reactants": {"about": "The zero of every level is the cluster alone at 1 mol/L, and the etchant together with its waters at 1 mol/L, each in the continuum. The etchant's waters are arranged as in a further search, for forms with fewer hydrogen bonds, whose softer vibrations lower the free energy. ", "cluster": {"centre": "Si2", "centre's_charge": 2.01, "centre's_neighbours": [{"atoms": "Si2–C5", "group": "C(Si)(Si)(Si), which leaves", "length_ang": 1.812, "bond_order": 0.81, "charge": -1.49}, {"atoms": "Si2–F1", "group": "F", "length_ang": 1.596, "bond_order": 0.66, "charge": -0.56, "hydrogen_bonds_accepted": 0, "angle_from_the_leaving_atom": 113}, {"atoms": "Si2–F3", "group": "F", "length_ang": 1.596, "bond_order": 0.66, "charge": -0.56, "hydrogen_bonds_accepted": 0, "angle_from_the_leaving_atom": 113}, {"atoms": "Si2–F4", "group": "F", "length_ang": 1.596, "bond_order": 0.66, "charge": -0.56, "hydrogen_bonds_accepted": 0, "angle_from_the_leaving_atom": 113}], "highest_filled_eV": -11.142, "lowest_empty_eV": 0.805}, "etchant_with_its_waters": {"molecules": "HF₂⁻ + 3 H₂O", "highest_filled_eV": -11.33, "imaginary_modes_counted_as_real_per_cm": ["52i"]}}, "mechanism": "associative: the centre takes a new group, and the bond breaks afterwards", "lowest_path_found": [{"point": "the reactants' complex", "molecules": "Si₄CH₉F₃ + HF₂⁻ + 3 H₂O", "free_energy_at_25_C_kJ_per_mol": {"ωB97M-V": 43.3, "PBE0-D3(BJ)": 40.0, "r²SCAN-D4": 38.2, "LC-ωPBE-D3(BJ)": 44.9, "ωB97M-V in C-PCM": 44.4}, "energy_without_thermal_terms_by_ωB97M-V_kJ_per_mol": -19.7, "centre": "Si2", "centre's_charge": 2.0, "centre's_neighbours": [{"atoms": "Si2–C5", "group": "C(Si)(Si)(Si), which leaves", "length_ang": 1.812, "bond_order": 0.81, "charge": -1.48}, {"atoms": "Si2–F1", "group": "F", "length_ang": 1.596, "bond_order": 0.66, "charge": -0.56, "hydrogen_bonds_accepted": 0, "angle_from_the_leaving_atom": 113}, {"atoms": "Si2–F3", "group": "F", "length_ang": 1.593, "bond_order": 0.66, "charge": -0.56, "hydrogen_bonds_accepted": 0, "angle_from_the_leaving_atom": 113}, {"atoms": "Si2–F4", "group": "F", "length_ang": 1.599, "bond_order": 0.65, "charge": -0.56, "hydrogen_bonds_accepted": 0, "angle_from_the_leaving_atom": 113}]}, {"point": "held point 1", "what": "No lower saddle was found for this part, in which Si2–F9 forms. In its place this is the structure relaxed with Si2–F9 held apart, from which DFT falls to the bonded side when it's let go.", "force_left_on_that_bond_eV_per_ang": 0.07, "free_energy_at_25_C_kJ_per_mol": {"ωB97M-V": 44.1, "PBE0-D3(BJ)": 47.5, "r²SCAN-D4": 39.8, "LC-ωPBE-D3(BJ)": 51.1, "ωB97M-V in C-PCM": 46.6}, "energy_without_thermal_terms_by_ωB97M-V_kJ_per_mol": -22.2, "centre": "Si2", "centre's_charge": 2.0, "centre's_neighbours": [{"atoms": "Si2–C5", "group": "C(Si)(Si)(Si), which leaves", "length_ang": 1.823, "bond_order": 0.81, "charge": -1.47}, {"atoms": "Si2–F1", "group": "F", "length_ang": 1.604, "bond_order": 0.64, "charge": -0.57, "hydrogen_bonds_accepted": 0, "angle_from_the_leaving_atom": 111}, {"atoms": "Si2–F3", "group": "F", "length_ang": 1.594, "bond_order": 0.66, "charge": -0.56, "hydrogen_bonds_accepted": 0, "angle_from_the_leaving_atom": 115}, {"atoms": "Si2–F4", "group": "F", "length_ang": 1.594, "bond_order": 0.66, "charge": -0.56, "hydrogen_bonds_accepted": 0, "angle_from_the_leaving_atom": 115}, {"atoms": "Si2–F9", "group": "F", "length_ang": 3.278, "bond_order": 0, "charge": -0.61, "hydrogen_bonds_accepted": 2, "angle_from_the_leaving_atom": 77}], "other_imaginary_modes_counted_as_real_per_cm": ["13i"]}, {"point": "intermediate 1", "what": "an adduct", "molecules": "Si₄CH₉F₄⁻ + HF + 3 H₂O", "free_energy_at_25_C_kJ_per_mol": {"ωB97M-V": 5.7, "PBE0-D3(BJ)": 11.9, "r²SCAN-D4": 0.5, "LC-ωPBE-D3(BJ)": 15.0, "ωB97M-V in C-PCM": 3.9}, "energy_without_thermal_terms_by_ωB97M-V_kJ_per_mol": -75.4, "centre": "Si2", "centre's_charge": 1.94, "centre's_neighbours": [{"atoms": "Si2–C5", "group": "C(Si)(Si)(Si), which leaves", "length_ang": 1.879, "bond_order": 0.72, "charge": -1.45}, {"atoms": "Si2–F1", "group": "F", "length_ang": 1.699, "bond_order": 0.51, "charge": -0.63, "hydrogen_bonds_accepted": 0, "angle_from_the_leaving_atom": 95}, {"atoms": "Si2–F3", "group": "F", "length_ang": 1.738, "bond_order": 0.47, "charge": -0.61, "hydrogen_bonds_accepted": 1, "angle_from_the_leaving_atom": 93}, {"atoms": "Si2–F4", "group": "F", "length_ang": 1.653, "bond_order": 0.58, "charge": -0.58, "hydrogen_bonds_accepted": 1, "angle_from_the_leaving_atom": 120}, {"atoms": "Si2–F10", "group": "F", "length_ang": 1.639, "bond_order": 0.61, "charge": -0.59, "hydrogen_bonds_accepted": 0, "angle_from_the_leaving_atom": 121}]}, {"point": "saddle 1", "what": "Between the two ends of its descents, Si2–F10 forms and H23 moves from F10 to O11.", "unstable_mode_per_cm": "158i", "that_mode_mostly_changes": ["Si2–F10", "O11–H23", "F10–H23"], "free_energy_at_25_C_kJ_per_mol": {"ωB97M-V": 15.1, "PBE0-D3(BJ)": 28.7, "r²SCAN-D4": 8.3, "LC-ωPBE-D3(BJ)": 29.1, "ωB97M-V in C-PCM": 16.0}, "energy_without_thermal_terms_by_ωB97M-V_kJ_per_mol": -65.6, "centre": "Si2", "centre's_charge": 1.91, "centre's_neighbours": [{"atoms": "Si2–C5", "group": "C(Si)(Si)(Si), which leaves", "length_ang": 1.914, "bond_order": 0.66, "charge": -1.44}, {"atoms": "Si2–F1", "group": "F", "length_ang": 1.679, "bond_order": 0.54, "charge": -0.62, "hydrogen_bonds_accepted": 0, "angle_from_the_leaving_atom": 100}, {"atoms": "Si2–F3", "group": "F", "length_ang": 1.678, "bond_order": 0.54, "charge": -0.62, "hydrogen_bonds_accepted": 0, "angle_from_the_leaving_atom": 101}, {"atoms": "Si2–F4", "group": "F", "length_ang": 1.694, "bond_order": 0.52, "charge": -0.6, "hydrogen_bonds_accepted": 1, "angle_from_the_leaving_atom": 100}, {"atoms": "Si2–F9", "group": "F", "length_ang": 1.705, "bond_order": 0.5, "charge": -0.59, "hydrogen_bonds_accepted": 1, "angle_from_the_leaving_atom": 99}, {"atoms": "Si2–F10", "group": "FH", "length_ang": 2.288, "bond_order": 0.19, "charge": -0.55, "hydrogen_bonds_accepted": 0, "angle_from_the_leaving_atom": 179}], "other_changing_bonds": [{"atoms": "F10–H23", "length_ang": 1.102, "bond_order": 0.45}, {"atoms": "O11–H23", "length_ang": 1.257, "bond_order": 0.38}]}, {"point": "intermediate 2", "what": "an adduct", "molecules": "Si₄CH₉F₅²⁻ + H₃O⁺ + 2 H₂O", "free_energy_at_25_C_kJ_per_mol": {"ωB97M-V": 5.9, "PBE0-D3(BJ)": 20.3, "r²SCAN-D4": -1.6, "LC-ωPBE-D3(BJ)": 20.8, "ωB97M-V in C-PCM": 14.1}, "energy_without_thermal_terms_by_ωB97M-V_kJ_per_mol": -90.1, "centre": "Si2", "centre's_charge": 1.9, "centre's_neighbours": [{"atoms": "Si2–C5", "group": "C(Si)(Si)(Si), which leaves", "length_ang": 1.982, "bond_order": 0.6, "charge": -1.43}, {"atoms": "Si2–F1", "group": "F", "length_ang": 1.763, "bond_order": 0.44, "charge": -0.59, "hydrogen_bonds_accepted": 1, "angle_from_the_leaving_atom": 92}, {"atoms": "Si2–F3", "group": "F", "length_ang": 1.749, "bond_order": 0.48, "charge": -0.61, "hydrogen_bonds_accepted": 1, "angle_from_the_leaving_atom": 178}, {"atoms": "Si2–F4", "group": "F", "length_ang": 1.708, "bond_order": 0.49, "charge": -0.64, "hydrogen_bonds_accepted": 0, "angle_from_the_leaving_atom": 93}, {"atoms": "Si2–F9", "group": "F", "length_ang": 1.744, "bond_order": 0.46, "charge": -0.61, "hydrogen_bonds_accepted": 1, "angle_from_the_leaving_atom": 92}, {"atoms": "Si2–F10", "group": "F", "length_ang": 1.709, "bond_order": 0.49, "charge": -0.64, "hydrogen_bonds_accepted": 0, "angle_from_the_leaving_atom": 94}]}, {"point": "held point 2", "what": "No lower saddle was found for this part, in which Si2–C5 breaks. In its place this is the structure relaxed with Si2–C5 held apart, from which DFT falls to the bonded side when it's let go.", "force_left_on_that_bond_eV_per_ang": 0.02, "free_energy_at_25_C_kJ_per_mol": {"ωB97M-V": 87.6, "PBE0-D3(BJ)": 91.8, "r²SCAN-D4": 71.8, "LC-ωPBE-D3(BJ)": 110.6, "ωB97M-V in C-PCM": 99.9}, "energy_without_thermal_terms_by_ωB97M-V_kJ_per_mol": 14.1, "centre": "Si2", "centre's_charge": 2.1, "centre's_neighbours": [{"atoms": "Si2–C5", "group": "C(Si)(Si)(Si), which leaves", "length_ang": 3.869, "bond_order": 0, "charge": -1.54}, {"atoms": "Si2–F1", "group": "F", "length_ang": 1.646, "bond_order": 0.57, "charge": -0.57, "hydrogen_bonds_accepted": 1, "angle_from_the_leaving_atom": 69}, {"atoms": "Si2–F3", "group": "F", "length_ang": 1.692, "bond_order": 0.52, "charge": -0.6, "hydrogen_bonds_accepted": 1, "angle_from_the_leaving_atom": 85}, {"atoms": "Si2–F4", "group": "F", "length_ang": 1.624, "bond_order": 0.6, "charge": -0.6, "hydrogen_bonds_accepted": 0, "angle_from_the_leaving_atom": 178}, {"atoms": "Si2–F9", "group": "F", "length_ang": 1.629, "bond_order": 0.6, "charge": -0.59, "hydrogen_bonds_accepted": 0, "angle_from_the_leaving_atom": 68}, {"atoms": "Si2–F10", "group": "F", "length_ang": 1.667, "bond_order": 0.56, "charge": -0.63, "hydrogen_bonds_accepted": 0, "angle_from_the_leaving_atom": 88}]}, {"point": "intermediate 3", "what": "an intermediate with the bond broken and a new group on the centre", "molecules": "SiF₅⁻ + Si₃CH₉⁻ + H₃O⁺ + 2 H₂O", "free_energy_at_25_C_kJ_per_mol": {"ωB97M-V": 81.9, "PBE0-D3(BJ)": 78.0, "r²SCAN-D4": 62.0, "LC-ωPBE-D3(BJ)": 104.2, "ωB97M-V in C-PCM": 91.6}, "energy_without_thermal_terms_by_ωB97M-V_kJ_per_mol": 2.9, "centre": "Si2", "centre's_charge": 2.1, "centre's_neighbours": [{"atoms": "Si2–C5", "group": "C(Si)(Si)(Si), which leaves", "length_ang": 5.566, "bond_order": 0, "charge": -1.55}, {"atoms": "Si2–F1", "group": "F", "length_ang": 1.625, "bond_order": 0.61, "charge": -0.6, "hydrogen_bonds_accepted": 0, "angle_from_the_leaving_atom": 148}, {"atoms": "Si2–F3", "group": "F", "length_ang": 1.668, "bond_order": 0.55, "charge": -0.64, "hydrogen_bonds_accepted": 0, "angle_from_the_leaving_atom": 95}, {"atoms": "Si2–F4", "group": "F", "length_ang": 1.625, "bond_order": 0.61, "charge": -0.59, "hydrogen_bonds_accepted": 0, "angle_from_the_leaving_atom": 28}, {"atoms": "Si2–F9", "group": "F", "length_ang": 1.697, "bond_order": 0.51, "charge": -0.61, "hydrogen_bonds_accepted": 1, "angle_from_the_leaving_atom": 85}, {"atoms": "Si2–F10", "group": "F", "length_ang": 1.639, "bond_order": 0.58, "charge": -0.58, "hydrogen_bonds_accepted": 1, "angle_from_the_leaving_atom": 92}], "imaginary_modes_counted_as_real_per_cm": ["27i"]}, {"point": "saddle 2", "what": "Between the two ends of its descents, H25 moves from O12 to C5 and H27 moves from O13 to O12.", "unstable_mode_per_cm": "133i", "that_mode_mostly_changes": ["C5–H25"], "free_energy_at_25_C_kJ_per_mol": {"ωB97M-V": 79.5, "PBE0-D3(BJ)": 77.9, "r²SCAN-D4": 61.4, "LC-ωPBE-D3(BJ)": 100.6, "ωB97M-V in C-PCM": 89.4}, "energy_without_thermal_terms_by_ωB97M-V_kJ_per_mol": 1.7, "note": "By ωB97M-V, with the thermal terms, it lies under a neighbouring minimum, and so is no barrier from that side.", "centre": "Si2", "centre's_charge": 2.1, "centre's_neighbours": [{"atoms": "Si2–C5", "group": "C(Si)(Si)(Si), which leaves", "length_ang": 5.921, "bond_order": 0, "charge": -1.56}, {"atoms": "Si2–F1", "group": "F", "length_ang": 1.627, "bond_order": 0.61, "charge": -0.6, "hydrogen_bonds_accepted": 0, "angle_from_the_leaving_atom": 73}, {"atoms": "Si2–F3", "group": "F", "length_ang": 1.668, "bond_order": 0.55, "charge": -0.63, "hydrogen_bonds_accepted": 0, "angle_from_the_leaving_atom": 102}, {"atoms": "Si2–F4", "group": "F", "length_ang": 1.624, "bond_order": 0.61, "charge": -0.6, "hydrogen_bonds_accepted": 0, "angle_from_the_leaving_atom": 162}, {"atoms": "Si2–F9", "group": "F", "length_ang": 1.64, "bond_order": 0.58, "charge": -0.58, "hydrogen_bonds_accepted": 1, "angle_from_the_leaving_atom": 52}, {"atoms": "Si2–F10", "group": "F", "length_ang": 1.696, "bond_order": 0.51, "charge": -0.61, "hydrogen_bonds_accepted": 1, "angle_from_the_leaving_atom": 76}], "other_changing_bonds": [{"atoms": "C5–H25", "length_ang": 2.831, "bond_order": 0}, {"atoms": "O12–H27", "length_ang": 1.473, "bond_order": 0.22}, {"atoms": "O13–H27", "length_ang": 1.048, "bond_order": 0.61}]}, {"point": "the products' complex", "molecules": "SiH₂OF₅⁻ + Si₃CH₁₀ + 2 H₂O", "free_energy_at_25_C_kJ_per_mol": {"ωB97M-V": -109.2, "PBE0-D3(BJ)": -91.6, "r²SCAN-D4": -114.1, "LC-ωPBE-D3(BJ)": -94.2, "ωB97M-V in C-PCM": -104.5}, "energy_without_thermal_terms_by_ωB97M-V_kJ_per_mol": -196.6, "centre": "Si2", "centre's_charge": 2.01, "centre's_neighbours": [{"atoms": "Si2–C5", "group": "CH(Si)(Si)(Si), which leaves", "length_ang": 4.315, "bond_order": 0, "charge": -1.26}, {"atoms": "Si2–F1", "group": "F", "length_ang": 1.687, "bond_order": 0.52, "charge": -0.64, "hydrogen_bonds_accepted": 0}, {"atoms": "Si2–F3", "group": "F", "length_ang": 1.684, "bond_order": 0.52, "charge": -0.65, "hydrogen_bonds_accepted": 0}, {"atoms": "Si2–F4", "group": "F", "length_ang": 1.677, "bond_order": 0.54, "charge": -0.64, "hydrogen_bonds_accepted": 0}, {"atoms": "Si2–F9", "group": "F", "length_ang": 1.719, "bond_order": 0.48, "charge": -0.61, "hydrogen_bonds_accepted": 1}, {"atoms": "Si2–F10", "group": "F", "length_ang": 1.687, "bond_order": 0.52, "charge": -0.65, "hydrogen_bonds_accepted": 0}, {"atoms": "Si2–O13", "group": "OH₂", "length_ang": 1.91, "bond_order": 0.38, "charge": -0.69, "hydrogen_bonds_accepted": 0}]}], "barrier": {"at_25_C_kJ_per_mol": {"ωB97M-V": 87.6, "PBE0-D3(BJ)": 91.8, "r²SCAN-D4": 73.4, "LC-ωPBE-D3(BJ)": 110.6, "ωB97M-V in C-PCM": 99.9}, "range_over_the_methods_kJ_per_mol": 37.2, "that_range_as_percent_of_ωB97M-V's_barrier": 42, "by_ωB97M-V_it_runs": "from the separate reactants to held point 2", "its_parts_by_ωB97M-V_kJ_per_mol": {"energy_in_a_vacuum": 52.7, "the_continuum": -38.6, "zero_point_energy": 10.4, "thermal_enthalpy": -5.6, "minus_T_times_entropy": 68.7}, "the_same_rise_by_the_structures'_B3LYP-D4_kJ_per_mol": 118.0}, "rates": [{"celsius": 25, "barrier_by_ωB97M-V_kJ_per_mol": 87.6, "log10_of_the_rate_per_second_with_1_mol_per_L_of_etchant": {"ωB97M-V": -2.5, "PBE0-D3(BJ)": -3.3, "r²SCAN-D4": -0.1, "LC-ωPBE-D3(BJ)": -6.6, "ωB97M-V in C-PCM": -4.7}, "log10_of_the_dilute_rate_constant_from_the_separate_reactants_by_ωB97M-V_L_per_mol_s": -2.5}, {"celsius": 80, "barrier_by_ωB97M-V_kJ_per_mol": 100.4, "log10_of_the_rate_per_second_with_1_mol_per_L_of_etchant": {"ωB97M-V": -2.0, "PBE0-D3(BJ)": -2.6, "r²SCAN-D4": 0.4, "LC-ωPBE-D3(BJ)": -5.4, "ωB97M-V in C-PCM": -3.8}}], "other_minima": [{"point": "intermediate 4", "what": "an adduct", "molecules": "Si₄CH₁₁OF₄⁻ + HF + 2 H₂O", "free_energy_at_25_C_kJ_per_mol": {"ωB97M-V": 5.8, "PBE0-D3(BJ)": 19.6, "r²SCAN-D4": 0.6, "LC-ωPBE-D3(BJ)": 18.3, "ωB97M-V in C-PCM": 7.7}, "energy_without_thermal_terms_by_ωB97M-V_kJ_per_mol": -81.4, "centre": "Si2", "centre's_charge": 1.89, "centre's_neighbours": [{"atoms": "Si2–C5", "group": "C(Si)(Si)(Si), which leaves", "length_ang": 1.942, "bond_order": 0.64, "charge": -1.42}, {"atoms": "Si2–F1", "group": "F", "length_ang": 1.731, "bond_order": 0.47, "charge": -0.6, "hydrogen_bonds_accepted": 1, "angle_from_the_leaving_atom": 95}, {"atoms": "Si2–F3", "group": "F", "length_ang": 1.685, "bond_order": 0.52, "charge": -0.64, "hydrogen_bonds_accepted": 0, "angle_from_the_leaving_atom": 97}, {"atoms": "Si2–F4", "group": "F", "length_ang": 1.711, "bond_order": 0.49, "charge": -0.6, "hydrogen_bonds_accepted": 1, "angle_from_the_leaving_atom": 97}, {"atoms": "Si2–F10", "group": "F", "length_ang": 1.693, "bond_order": 0.51, "charge": -0.63, "hydrogen_bonds_accepted": 0, "angle_from_the_leaving_atom": 98}, {"atoms": "Si2–O13", "group": "OH₂", "length_ang": 2.041, "bond_order": 0.33, "charge": -0.68, "hydrogen_bonds_accepted": 0, "angle_from_the_leaving_atom": 179}]}], "net_reaction": {"about": "That bond's reaction with the neutral reagent, between separate molecules in the continuum with no explicit water, each at 1 mol/L but for water, which is pure. Against eight measured equilibria, ωB97M-V's net reactions are 28 kJ/mol (109%) too favourable for the four in which HF replaces a borate's OH, and 6 (47%) off on average for the rest. Against the NBS tables (Wagman et al., J. Phys. Chem. Ref. Data 11, Suppl. 2, 1982), ωB97M-V in SMD hydrates a lone HF 14 kJ/mol (43%) too weakly, and a water 4 kJ/mol (16%) too strongly, which by itself makes the side with HF too high.", "smiles": "F + F[Si](F)(F)C([SiH3])([SiH3])[SiH3] >> F[Si](F)(F)F + [SiH3]C([SiH3])[SiH3]", "free_energy_at_25_C_kJ_per_mol": {"ωB97M-V": -94.0, "PBE0-D3(BJ)": -88.4, "r²SCAN-D4": -102.6, "LC-ωPBE-D3(BJ)": -82.6, "CCSD(T)": -100.3, "ωB97M-V in C-PCM": -95.2}, "energy_without_thermal_terms_by_ωB97M-V_kJ_per_mol": -81.8}, "other_saddles_or_held_points": {"about": "These are the structures' own B3LYP-D4 energies, with no thermal terms, above the reactants' complex. None is on the paths above.", "list": [{"between": ["intermediate 4", "intermediate 1"], "is_a_saddle": true, "energy_kJ_per_mol": -27.9, "changing_bonds_ang": ["Si–O 3.07"]}, {"between": ["the products' complex", "intermediate 2"], "is_a_saddle": true, "energy_kJ_per_mol": 80.1, "changing_bonds_ang": ["Si–C 3.11", "C–H 2.26"]}, {"between": ["the products' complex", "intermediate 4"], "is_a_saddle": true, "energy_kJ_per_mol": 80.4, "changing_bonds_ang": ["Si–C 2.86", "C–H 1.82", "O–H 1.02"]}]}, "starts_in_the_search": 7970, "doubts": ["Some of these results are doubtful; see the notes after them."], "series": ["SiF₃ bound to a bridging C, in which what changes is the group that leaves", "SiF₃–C(SiH₃)₃ with each etchant"], "structures_ang": {"the separate cluster": ["F -2.480 0.272 -1.456", "Si -1.012 -0.352 -1.519", "F -1.226 -1.911 -1.789", "F -0.364 0.227 -2.858", "C -0.025 -0.010 -0.039", "Si -1.071 -0.208 1.545", "Si 0.661 1.772 -0.063", "Si 1.462 -1.199 0.094", "H -1.973 -1.377 1.406", "H -1.872 1.018 1.771", "H -0.143 -0.420 2.680", "H 0.983 2.154 1.332", "H -0.359 2.695 -0.615", "H 1.887 1.824 -0.894", "H 2.467 -0.571 0.984", "H 1.019 -2.491 0.671", "H 2.049 -1.424 -1.248"], "the reactants' complex": ["F 1.018 -2.071 1.822", "Si 0.210 -0.935 1.047", "F 1.263 -0.264 0.056", "F -0.107 0.179 2.149", "C -1.272 -1.556 0.210", "Si -2.674 -1.912 1.455", "Si -0.896 -3.180 -0.721", "Si -1.935 -0.295 -1.060", "F 3.793 1.582 -1.344", "F 3.817 1.906 0.916", "O 1.508 2.803 1.891", "O 1.392 1.916 -2.450", "O 0.119 3.449 -0.465", "H -3.395 -0.655 1.767", "H -2.108 -2.488 2.698", "H -3.603 -2.881 0.828", "H -1.923 -3.347 -1.776", "H 0.451 -3.107 -1.335", "H -0.954 -4.321 0.224", "H -3.330 -0.677 -1.386", "H -1.906 1.066 -0.479", "H -1.101 -0.337 -2.286", "H 0.987 1.040 -2.540", "H 2.284 1.747 -2.059", "H 2.367 2.441 1.559", "H 3.806 1.741 -0.215", "H 1.054 2.045 2.289", "H 0.541 2.895 -1.159", "H 0.595 3.216 0.363"], "held point 1": ["F 0.991 2.524 -1.368", "Si 0.612 1.110 -0.713", "F 2.019 0.507 -0.270", "F -0.160 1.510 0.624", "C -0.346 0.078 -1.870", "Si -0.028 0.636 -3.674", "Si 0.076 -1.793 -1.804", "Si -2.221 0.259 -1.555", "F -0.255 -1.450 1.141", "F -1.705 -0.579 2.674", "O 2.161 1.155 3.240", "O 2.141 -1.496 2.278", "O -0.564 1.536 3.846", "H -0.467 2.039 -3.862", "H 1.416 0.521 -3.986", "H -0.807 -0.237 -4.580", "H 1.289 -2.082 -1.016", "H 0.342 -2.212 -3.206", "H -1.091 -2.564 -1.323", "H -2.932 -0.473 -2.631", "H -2.597 1.693 -1.614", "H -2.601 -0.299 -0.240", "H -0.999 -1.001 1.907", "H 1.215 1.298 3.466", "H 2.194 0.232 2.903", "H 2.799 -1.621 1.578", "H 1.269 -1.511 1.812", "H -1.019 0.756 3.445", "H -0.733 1.464 4.797"], "intermediate 1": ["F -1.929 0.558 0.808", "Si -0.480 -0.078 0.188", "F 1.106 -0.570 -0.322", "F 0.063 -0.231 1.742", "C -1.299 -1.532 -0.675", "Si -0.422 -1.910 -2.308", "Si -1.142 -3.062 0.416", "Si -3.136 -1.222 -0.991", "F 2.643 3.242 -0.811", "F -0.220 1.339 -0.593", "O 3.114 1.160 0.289", "O 1.946 1.782 2.651", "O 0.973 3.984 1.289", "H 0.777 -2.762 -2.113", "H -0.032 -0.668 -3.018", "H -1.351 -2.657 -3.197", "H -1.677 -4.246 -0.307", "H -1.916 -2.898 1.672", "H 0.274 -3.332 0.764", "H -3.670 -2.315 -1.849", "H -3.351 0.053 -1.719", "H -3.939 -1.226 0.254", "H 2.857 2.326 -0.370", "H 2.483 0.481 -0.038", "H 2.797 1.344 1.217", "H 1.542 2.602 2.275", "H 1.238 1.117 2.605", "H 1.215 4.851 1.648", "H 1.537 3.871 0.495"], "saddle 1": ["F -1.349 0.653 1.722", "Si -0.922 0.081 0.203", "F -2.536 -0.262 -0.099", "F 0.519 0.963 0.323", "C -0.271 -1.656 0.675", "Si 0.453 -1.651 2.410", "Si 1.041 -2.237 -0.541", "Si -1.667 -2.914 0.650", "F -0.651 0.010 -1.479", "F -1.694 2.151 -0.391", "O -0.155 3.565 -1.487", "O 0.794 1.648 -3.104", "O 1.644 3.444 0.517", "H 1.173 -2.929 2.670", "H 1.433 -0.555 2.611", "H -0.600 -1.538 3.451", "H 1.716 -3.459 -0.021", "H 0.457 -2.603 -1.856", "H 2.098 -1.219 -0.762", "H -2.741 -2.581 1.618", "H -1.139 -4.253 1.042", "H -2.261 -3.071 -0.701", "H -0.986 2.820 -0.907", "H 1.410 3.926 1.326", "H 0.268 2.964 -2.163", "H 0.372 0.960 -2.547", "H 1.301 2.537 0.651", "H 1.747 1.497 -3.013", "H 0.548 3.705 -0.797"], "intermediate 2": ["F -1.058 0.165 -0.927", "Si 0.312 1.086 -0.309", "F 0.706 1.420 -1.980", "F -0.661 2.490 -0.318", "C -0.155 0.639 1.565", "Si -1.791 1.406 2.049", "Si 1.142 1.308 2.736", "Si -0.228 -1.209 1.851", "F 1.305 -0.340 -0.457", "F 1.688 1.999 0.130", "O -0.844 -1.643 -2.694", "O 0.409 -0.017 -4.190", "O 1.140 -2.770 -1.554", "H -2.250 0.880 3.371", "H -2.891 1.107 1.096", "H -1.716 2.881 2.223", "H 1.211 2.792 2.759", "H 2.501 0.763 2.485", "H 0.812 0.907 4.141", "H 1.123 -1.826 1.945", "H -0.990 -1.949 0.814", "H -0.897 -1.521 3.149", "H -0.095 -2.225 -2.290", "H -0.383 -1.065 -3.418", "H -1.034 -0.967 -1.967", "H 0.552 0.611 -3.439", "H -0.132 0.463 -4.837", "H 0.909 -3.440 -0.891", "H 1.315 -1.944 -1.045"], "held point 2": ["F -1.661 -0.535 -0.901", "Si -2.146 1.033 -0.774", "F -1.839 0.933 0.887", "F -3.752 1.124 -0.551", "C 1.695 0.770 -1.158", "Si 1.669 2.332 -2.052", "Si 1.698 -0.763 -2.089", "Si 1.973 0.764 0.615", "F -1.442 2.502 -0.767", "F -2.251 1.096 -2.436", "O -0.344 -2.131 2.832", "O -2.131 -0.407 3.207", "O -0.666 -2.730 0.418", "H 0.682 2.373 -3.181", "H 1.363 3.505 -1.175", "H 2.947 2.750 -2.740", "H 2.965 -1.140 -2.819", "H 0.676 -0.822 -3.188", "H 1.451 -1.972 -1.234", "H 1.464 -0.475 1.289", "H 3.396 0.838 1.120", "H 1.327 1.917 1.324", "H 0.513 -1.671 2.910", "H 0.195 -2.802 -0.031", "H -2.146 0.093 2.362", "H -3.010 -0.811 3.290", "H -1.086 -1.951 -0.002", "H -1.095 -1.421 3.028", "H -0.448 -2.401 1.817"], "intermediate 3": ["F -1.567 -2.133 -4.325", "Si -0.971 -1.905 -2.830", "F -2.127 -2.919 -2.183", "F -1.498 -0.671 -1.915", "C -0.660 1.358 1.669", "Si -1.677 -0.095 1.955", "Si -1.087 2.524 0.370", "Si 0.798 1.642 2.674", "F 0.227 -0.893 -3.480", "F 0.213 -2.886 -2.261", "O 0.987 -2.451 0.436", "O 1.577 0.858 -1.878", "O 2.451 -0.417 0.099", "H -1.291 -1.391 1.274", "H -1.726 -0.510 3.394", "H -3.093 0.079 1.504", "H -0.408 2.380 -0.976", "H -2.535 2.487 -0.001", "H -0.762 3.945 0.717", "H 0.713 1.047 4.044", "H 1.148 3.088 2.837", "H 2.119 1.071 2.180", "H 0.871 1.457 -1.561", "H 0.771 -2.797 -0.450", "H 1.123 0.241 -2.493", "H 2.078 0.118 -0.728", "H 1.848 -1.257 0.242", "H 0.134 -2.128 0.792", "H 2.344 0.156 0.896"], "saddle 2": ["F 2.199 3.093 0.608", "Si 1.476 2.917 2.055", "F 2.939 2.550 2.765", "F 1.292 4.218 3.009", "C 0.327 -1.959 -1.102", "Si -1.090 -2.106 -2.186", "Si 1.391 -0.508 -1.198", "Si 0.685 -3.235 0.114", "F 0.868 1.486 2.576", "F -0.018 3.246 1.324", "O -1.063 2.408 -1.038", "O -1.094 -0.383 1.816", "O -2.462 0.537 -0.091", "H -0.903 -1.504 -3.544", "H -1.548 -3.514 -2.396", "H -2.388 -1.434 -1.752", "H 1.585 0.245 0.084", "H 0.868 0.518 -2.161", "H 2.803 -0.761 -1.648", "H -0.007 -4.531 -0.165", "H 0.286 -2.917 1.538", "H 2.144 -3.556 0.261", "H -0.609 2.770 -0.246", "H -0.359 2.010 -1.578", "H -0.601 -1.138 1.444", "H -0.411 0.268 2.071", "H -1.904 0.163 0.714", "H -2.509 -0.192 -0.756", "H -1.897 1.310 -0.517"], "the products' complex": ["F 1.254 2.137 1.377", "Si 2.307 0.831 1.552", "F 3.309 -0.521 1.491", "F 2.386 0.966 3.222", "C -1.541 0.430 -0.359", "Si -2.701 -0.416 0.845", "Si -1.827 2.280 -0.479", "Si -1.477 -0.409 -2.034", "F 0.947 -0.213 1.670", "F 3.632 1.853 1.335", "O 0.665 -2.714 0.683", "O 2.033 -1.682 -1.415", "O 2.211 0.669 -0.349", "H -4.112 -0.300 0.390", "H -2.372 -1.861 0.960", "H -2.598 0.198 2.194", "H -3.110 2.558 -1.177", "H -0.735 2.929 -1.249", "H -1.894 2.901 0.868", "H -1.193 -1.859 -1.891", "H -2.779 -0.262 -2.736", "H -0.423 0.199 -2.886", "H 0.707 -1.838 1.126", "H -0.537 0.307 0.088", "H -0.276 -2.855 0.494", "H 1.534 -2.187 -0.721", "H 2.904 -2.106 -1.468", "H 2.152 -0.260 -0.766", "H 1.536 1.225 -0.768"], "intermediate 4": ["F 0.797 1.139 0.667", "Si -0.712 0.942 -0.158", "F -2.306 0.961 -0.704", "F -1.120 -0.287 0.961", "C -0.006 -0.235 -1.532", "Si 1.802 -0.634 -1.228", "Si -0.922 -1.873 -1.570", "Si -0.129 0.572 -3.221", "F -0.743 1.532 3.842", "F -0.420 2.414 -0.940", "O 1.241 0.395 3.193", "O 0.257 -2.031 2.550", "O -1.433 2.150 1.321", "H 2.033 -1.304 0.077", "H 2.684 0.556 -1.327", "H 2.284 -1.591 -2.270", "H -0.577 -2.637 -2.802", "H -2.398 -1.718 -1.567", "H -0.547 -2.745 -0.425", "H 0.825 1.699 -3.383", "H 0.207 -0.409 -4.293", "H -1.495 1.070 -3.520", "H 1.272 0.700 2.257", "H 0.888 -2.555 2.032", "H 0.994 -0.565 3.101", "H -0.270 -1.545 1.883", "H 0.153 1.009 3.610", "H -1.161 3.074 1.195", "H -1.198 1.918 2.254"]}, "notes_on_the_results": {"doubts": ["The highest point of the climb is held point 2, and no saddle, so the barrier is only a rough one.", "The structures' own method gives a barrier 30 kJ/mol higher, so ωB97M-V's own saddle may lie elsewhere."]}, "run_times": ["search by a learned potential (OrbMol-v2) plus a model of solvation (29 atoms): 751 s on 32 vCPUs (Intel Xeon).", "convergence of saddles, with the descents to their ends, by B3LYP-D4 in C-PCM water, in PySCF, 7 runs (29 atoms): 632 to 1,173 s each on 16 vCPUs (AMD EPYC).", "relaxation of the lowest candidates by B3LYP-D4 in C-PCM water, in PySCF, 7 runs (29 atoms): 57 to 775 s each on 16 vCPUs (AMD EPYC, Intel Xeon).", "vibrations by B3LYP-D4 in C-PCM water, in PySCF, 10 runs (29 atoms): 513 to 847 s each on 32 vCPUs (AMD EPYC, Intel Xeon).", "def2-TZVPD single points in PySCF, in four functionals in SMD water, and in ωB97M-V also in C-PCM and a vacuum, 12 runs (29 atoms): 546 to 933 s each on 8 vCPUs (AMD EPYC, Intel Xeon).", "search by a learned potential (OrbMol-v2) plus a model of solvation, 3 runs (12 to 17 atoms): 22 to 333 s each on 16 vCPUs (AMD EPYC).", "relaxation of the lowest candidates by B3LYP-D4 in C-PCM water, in PySCF (17 atoms): 91 s on 8 vCPUs (AMD EPYC).", "vibrations by B3LYP-D4 in C-PCM water, in PySCF (17 atoms): 284 s on 16 vCPUs (AMD EPYC).", "relaxation of the lowest candidates by B3LYP-D4 in C-PCM water, in PySCF, 4 runs (2 to 14 atoms): 12 to 105 s each on 4 vCPUs (AMD EPYC, Intel Xeon).", "vibrations by B3LYP-D4 in C-PCM water, in PySCF, 4 runs (2 to 14 atoms): 7 to 395 s each on 4 vCPUs (AMD EPYC).", "search by a learned potential (OrbMol-v2) plus a model of solvation, 2 runs (2 to 5 atoms): 11 to 22 s each on 4 vCPUs (AMD EPYC, Intel Xeon).", "def2-TZVPD single points in PySCF, in four functionals in SMD water, and in ωB97M-V also in C-PCM and a vacuum, 5 runs (2 to 17 atoms): 11 to 305 s each on 4 vCPUs (AMD EPYC, Intel Xeon)."]}